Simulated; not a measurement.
{"formula": "Ba2ZrSnO6", "space_group": "Fm-3m", "property": "lattice thermal conductivity", "of": {"temperature_K": 300}, "method": {"name": "the phonons' Boltzmann equation with three-phonon, four-phonon and isotope scattering, and wave-like tunnelling between branches, on forces from r²SCAN", "program": "The DFT code, phono3py 4.13 and FourPhonon 1.3, with our own scripts for the force constants", "known_error": "In our test of r²SCAN near 300 K on 44 crystals that are bonded in three dimensions, it lay typically 13% above single crystals' measured values and 50% above polycrystals', and one in ten was off by a factor of 2."}, "notes": ["The crystal is taken as perfectly ordered, and any mixing of its elements on one kind of site, as in a solid solution, would usually lower the conductivity, and greatly if their masses differ widely.", "The conductivity is a mean over directions, for the perfect lattice as it is at 0 K, whether or not that survives to this temperature.", "The force constants were fitted to the forces in 52 randomly displaced supercells, with Born charges found by perturbation theory with r²SCAN.", "The strongest bonds set the cubic forces' share, which says little of a loosely held atom.", "The carriers' medians are weighted by the heat that each mode carries, and that of the free path needn't be the product of the other two. These medians follow whichever modes still carry the heat, so more scattering can raise them.", "Branches are counted from the lowest at each wavevector.", "The phonons' mesh has 729 wavevectors, and a listed mode's share of the heat is that of all its equivalent wavevectors together. The modes nearest Γ also stand for the longer waves that the mesh misses, so their shares, and those of the lowest frequencies, depend on the mesh.", "Tunnelling between branches is in the conductivity, and is left out of the shares of the heat and of the medians.", "Wavevectors q are in the reciprocal axes of the conventional cell.", "The values leave out spin–orbit coupling.", "The remaining notes are on the crystal's structure and ground state.", "The gap in r²SCAN is typically 20 to 30% too narrow, by our tests."], "structure": {"cell": {"a": 8.332}, "sites": [["Ba", "8c", 0.25, 0.25, 0.25], ["Zr", "4a", 0, 0, 0], ["Sn", "4b", 0.5, 0.5, 0.5], ["O", "24e", 0.2514, 0, 0]], "relaxed_in": "r²SCAN", "starting_structure": "a calculated one from the Materials Project"}, "values": {"conductivity_W_per_m_K": 8.7, "isotopically_pure_conductivity_W_per_m_K": 8.8, "conductivity_in_100_nm_grains_W_per_m_K": 6.2, "frequency_below_which_heat_is_carried_in_100_nm_grains_cm-1": {"50%": 146, "90%": 310}, "percent_of_heat_by_the_lowest_three_branches_in_100_nm_grains": 34, "lattice_thermal_diffusivity_mm2_per_s": 3.7, "isochoric_heat_capacity_MJ_per_m3_K": 2.36, "heat_carriers": {"median_free_path_nm": 14, "median_speed_km_per_s": 3.3, "median_lifetime_ps": 6.1, "percent_of_heat_capacity_that_carries_half_the_heat": 2.6}, "frequency_below_which_heat_is_carried_cm-1": {"50%": 92, "90%": 289}, "percent_of_heat_by_frequency_cm-1": {"0 to 50": 27, "50 to 100": 25, "100 to 150": 13, "150 to 200": 15, "200 to 250": 5, "250 to 300": 6, "300 to 350": 6, "over 350": 3}, "percent_of_heat_by_branch": {"1": 14, "2": 15, "3": 23, "4": 1, "5": 1, "6": 2, "7 to 30": 46}, "modes_that_carry_the_most_heat": [{"branch": 3, "at": "q = (1/9, 1/9, 1/9)", "equivalent_wavevectors": 8, "frequency_cm-1": 50, "speed_km_per_s": 6.2, "lifetime_ps": 40, "percent_of_heat": 10.4}, {"branch": 1, "at": "q = (1/9, 1/9, 1/9)", "equivalent_wavevectors": 8, "frequency_cm-1": 29, "speed_km_per_s": 3.6, "lifetime_ps": 46, "percent_of_heat": 4.0}, {"branch": 2, "at": "q = (1/9, 1/9, 1/9)", "equivalent_wavevectors": 8, "frequency_cm-1": 29, "speed_km_per_s": 3.6, "lifetime_ps": 46, "percent_of_heat": 4.0}, {"branch": 3, "at": "q = (1/3, 1/9, 1/9)", "equivalent_wavevectors": 24, "frequency_cm-1": 88, "speed_km_per_s": 4.5, "lifetime_ps": 13, "percent_of_heat": 3.8}, {"branch": 3, "at": "q = (2/9, 0, 0)", "equivalent_wavevectors": 6, "frequency_cm-1": 57, "speed_km_per_s": 5.8, "lifetime_ps": 24, "percent_of_heat": 3.8}, {"branch": 3, "at": "q = (2/9, 2/9, 0)", "equivalent_wavevectors": 12, "frequency_cm-1": 77, "speed_km_per_s": 5.1, "lifetime_ps": 15, "percent_of_heat": 3.1}, {"branch": 1, "at": "q = (2/9, 0, 0)", "equivalent_wavevectors": 6, "frequency_cm-1": 33, "speed_km_per_s": 3.5, "lifetime_ps": 44, "percent_of_heat": 2.5}, {"branch": 2, "at": "q = (2/9, 0, 0)", "equivalent_wavevectors": 6, "frequency_cm-1": 33, "speed_km_per_s": 3.5, "lifetime_ps": 44, "percent_of_heat": 2.5}], "heat_capacity_weighted_anharmonic_linewidth_percent_of_frequency": 1.8, "cubic_forces_at_classical_thermal_displacements_percent_of_harmonic": 14, "four_phonon_percent_of_heat_carrying_phonons_scattering": 12, "tunnelling_percent_of_conductivity": 5}, "ground_state": {"method": "r²SCAN", "program": "dft", "energy_above_hull_meV_per_atom": 0, "magnetic_order": "none"}, "notes_on_the_results": {"notes": ["The conductivity would be 14% higher without four-phonon scattering, and 1% lower in the relaxation-time approximation.", "Our own correction for the longest sound waves, which phono3py's mesh samples poorly, gives 12% of the conductivity.", "The grains' walls are taken to scatter every phonon. The conductivity in grains includes 0.40 W/(m K) of tunnelling, which was calculated again with the walls' scattering added to the modes' widths.", "Tunnelling isn't calculated again for the mean values without four-phonon scattering and with one isotope of each element, but is held at 0.40 W/(m K).", "By the fitted force constants, the lowest optical mode at Γ is 85 cm⁻¹, with 100% of its kinetic energy on O; and the lowest mode of the waves that double the cell, at L, is 88 cm⁻¹, moving the atoms mostly across the wavevector, with 90% of its kinetic energy on Ba. A mode can be low because its atoms are heavy, so these shares needn't show which atom is held most loosely.", "A separate calculation of its harmonic spectrum, by frozen waves, found no imaginary mode at its own wavevectors."]}, "run_times": {"this_property": ["Drawing of randomly displaced supercells: 1 s on 4 vCPUs (AMD EPYC).", "r²SCAN single point, 32 runs: from 15 s (30 atoms, 9 k-points) to 27 s (40 atoms, 12 k-points) on 4 vCPUs (AMD EPYC), summing to 11 min.", "r²SCAN single point, 24 runs (50 atoms): from 8 s (9 k-points) to 12 s (12 k-points) on 16 vCPUs (AMD EPYC), summing to 3.8 min.", "r²SCAN DFPT permittivity and Born charges with their ground state (10 atoms, 4×4×4 k-mesh, further k-points of its own for the field's response): 12 s on 4 vCPUs (AMD EPYC).", "phono3py and FourPhonon, phonon Boltzmann transport with three-phonon scattering and randomly sampled four-phonon processes, after a fit of force constants to given forces (10 atoms, 729 three-phonon q-points): 60 s on 16 vCPUs (AMD EPYC).", "Together these used 2.0 vCPU-hours."]}}